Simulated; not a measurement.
{"formula": "BaAuP", "space_group": "P2_13", "property": "orbital make-up of the electronic states", "method": {"name": "r²SCAN+rVV10, with Löwdin's projections of the states", "program": "our DFT code", "known_error": "In our tests on 61 crystals, our DFT code and VASP agreed within 0.05 eV on a centre and 1 point on a share nine times in ten, but another choice of orbitals often changes a share by 10 to 60% of itself, and typically moves a centre by 0.1 eV, or by 0.3 for an early metal's d and 0.7 for a metal's p."}, "notes": ["Our DFT code projects the states on free atoms' orbitals, made orthogonal by Löwdin's method, and our own script averages over energy, so counts and shares are approximate.", "A shell's centre is the mean energy of the middle 80% of its filled states, over all its element's atoms, and its marks are the means around their 10% and 90% points. Its count includes its share of the bonds, so a formally empty shell has one too.", "Energies are from the valence-band top, and states are counted down to −12 eV, or −17 for Ba 5p and P 3p. A shell may have gaps between its marks, so its centre is a mean and needn't be a level. Weight in a distant band can pull a mark far out, and the centre too.", "The shares of the highest filled and the lowest empty state are means over any states that are degenerate with them. Those within 0.3 eV can differ, since a flatter band nearby can outweigh that state.", "The empty d shell of Ba is projected on for the shares, and not for the counts.", "The d shell of Ba is wide enough to take in part of the neighbours' states, so its weight in the filled states can be too high.", "These states are calculated without spin–orbit coupling, which would split Au 5d and Ba 5p.", "The remaining notes are on the crystal's structure and ground state.", "With spin–orbit coupling a gap in r²SCAN+rVV10 is usually too narrow, so it needn't be nearer the real one than the gap without."], "caution": "Some of these results are doubtful; see the notes after them.", "values": {"filled_shells": {"Ba 5p": {"electrons_per_atom": 6.0, "centre_eV": -13.57, "lower_mark_eV": -14.0, "upper_mark_eV": -12.6}, "Au 5d": {"electrons_per_atom": 9.7, "centre_eV": -4.79, "lower_mark_eV": -5.9, "upper_mark_eV": -3.2}, "P 3p": {"electrons_per_atom": 4.5, "centre_eV": -2.88, "lower_mark_eV": -6.0, "upper_mark_eV": -0.5}}, "shares_within_0.3_eV_of_the_valence_band_top_percent": {"P 3p": 52, "Ba 5d": 20, "Au 5d": 18, "the rest": 10}, "shares_within_0.3_eV_of_the_conduction_band_bottom_percent": {"Ba 5d": 51, "P 3p": 7, "Au 5d": 3, "the rest": 40}, "shares_of_the_highest_filled_state_percent": {"P 3p": 63, "Au 5d": 18, "Ba 5d": 9, "the rest": 9}, "shares_of_the_lowest_empty_state_percent": {"Ba 5d": 60, "P 3p": 4, "Au 5d": 3, "the rest": 33}}, "structure": {"cell": {"a": 6.736}, "sites": [["Ba", "4a", 0.0928, 0.0928, 0.0928], ["Au", "4a", 0.3966, 0.3966, 0.3966], ["P", "4a", 0.8138, 0.8138, 0.8138]], "relaxed_in": "r²SCAN+rVV10", "starting_structure": "a calculated one from the Alexandria database"}, "ground_state": {"method": "r²SCAN+rVV10", "program": "our DFT code", "energy_above_hull_meV_per_atom": 59, "magnetic_order": "none"}, "notes_on_the_results": {"notes": ["The highest energy at which Ba 5p holds most of the states is −13.28 eV, and the next band begins 1.80 eV above that.", "The rest of the states lies in shells that aren't named, such as most elements' outer s, or in no orbital, as between the atoms. At the conduction-band bottom it is so large that the named shells are a poor description. Most metals' empty p shells aren't projected on, so their neighbours' counts and shares take in part of that weight.", "The remaining notes are on the crystal's structure and ground state.", "The crystal lies 59 meV per atom above another structure of this formula, one from the Materials Project in space group P6_3/mmc.", "At its size, the gap in r²SCAN+rVV10 is typically 20 to 40% too narrow, by our tests, and can be under half the real one."]}, "run_times": {"this_property": ["Our DFT code, r²SCAN+rVV10 single point with density of states, 2 runs (12 atoms, 5×5×5 k-mesh, 9×9×9 k-mesh for the density of states): 24 to 31 s each on 16 vCPUs (Intel Xeon).", "Of these, the runs added for the analysis of the shells (methods run: r²SCAN+rVV10) used 8.3 vCPU-minutes.", "Of these, the runs added for the analysis of the band edges (methods run: r²SCAN+rVV10) used 6.4 vCPU-minutes.", "A calculation may also rest on runs that weren't added for it."]}}